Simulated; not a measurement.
{"formula": "BaCu5Ga2", "space_group": "Immm", "property": "Bader charges", "method": {"name": "r²SCAN, with Bader's analysis of the density", "program": "our DFT code", "known_error": "In our tests on over 100 crystals, our DFT code's and VASP's mean charges of an element differed by 0.01 e in the median, and by about 0.3 e at most, in perchlorates, where our DFT code's match a calculation with all the electrons."}, "notes": ["A Bader charge is not an oxidation state: in a salt it's usually smaller, and in an alloy it also counts how the atoms share the space.", "Our own script averages the atoms' charges, and gives any maximum of the density on a bond between two like atoms of a non-metal or metalloid to those atoms.", "Electrons between the atoms, as in an electride, count as an atom's unless the density has a maximum there."], "values": {"mean_charges_e": {"Ba": 1.2, "Cu": -0.21, "Ga": -0.07}, "mean_basin_volumes_Å3": {"Ba": 24.2, "Cu": 15.7, "Ga": 17.4}}, "structure": {"cell": {"a": 4.094, "b": 6.742, "c": 9.961}, "sites": [["Ba", "2a", 0, 0, 0], ["Cu", "2d", 0.5, 0, 0.5], ["Cu", "8l", 0, 0.1758, 0.3646], ["Ga", "4j", 0.5, 0, 0.2596]], "relaxed_in": "r²SCAN", "starting_structure": "a calculated one from the Alexandria database"}, "ground_state": {"method": "r²SCAN", "program": "our DFT code", "energy_above_hull_meV_per_atom": 178, "magnetic_order": "none"}, "run_times": {"this_property": ["Our DFT code, r²SCAN single point with Bader charges (8 atoms, 640 k-points): 48 s on 4 vCPUs (Intel Xeon)."]}}